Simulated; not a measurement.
{"formula": "C10H9N", "space_group": "P2_1/c", "property": "effective masses", "method": {"name": "r²SCAN+rVV10 without spin–orbit coupling or phonons, as the bare bands' conductivity masses, averaged over each edge's carriers at 300 K", "program": "The DFT code and BoltzTraP2 26.3.1"}, "notes": ["A carrier's mass is the harmonic mean over directions.", "The distance to the next band is the least at one k-point, among the states within 0.1 eV of the edge.", "Coordinates of k are in the reciprocal axes of the conventional cell.", "The remaining notes are on the crystal's structure and ground state.", "In a crystal of molecules, the gap in r²SCAN+rVV10 was typically 35 to 45% narrower than by G₀W₀ in our tests."], "caution": "Some of these results are doubtful; see the notes after them.", "structure": {"cell": {"a": 6.058, "b": 7.211, "c": 16.404, "beta": 93.6}, "sites": [["C", "4e", 0.0157, 0.2367, 0.2293], ["C", "4e", 0.0516, 0.1937, 0.1494], ["C", "4e", 0.1126, 0.7615, 0.9195], ["C", "4e", 0.16, 0.2535, 0.8749], ["C", "4e", 0.1807, 0.2005, 0.2919], ["C", "4e", 0.3326, 0.2139, 0.4317], ["C", "4e", 0.3805, 0.1173, 0.2688], ["C", "4e", 0.3974, 0.0761, 0.1851], ["C", "4e", 0.4475, 0.5801, 0.1714], ["C", "4e", 0.471, 0.6289, 0.0915], ["H", "4e", 0.0083, 0.1888, 0.8925], ["H", "4e", 0.0422, 0.6573, 0.959], ["H", "4e", 0.138, 0.6983, 0.7558], ["H", "4e", 0.1501, 0.6165, 0.4575], ["H", "4e", 0.2658, 0.7061, 0.8979], ["H", "4e", 0.2971, 0.5143, 0.1896], ["H", "4e", 0.319, 0.2443, 0.9948], ["H", "4e", 0.3385, 0.6021, 0.0457], ["H", "4e", 0.4523, 0.5107, 0.3341], ["N", "4e", 0.2425, 0.1118, 0.1277]], "relaxed_in": "r²SCAN+rVV10", "starting_structure": "a measured one from the Crystallography Open Database"}, "values": {"electron_mass_mₑ": 2.3, "electron_masses_by_direction_mₑ": {"at 19° from the normal to the ab plane": 1.5, "along b": 2.4, "at 19° from a": 4.9}, "electron_density_of_states_mass_mₑ": 2.4, "effective_density_of_conduction_states_at_300_K_per_cm3": 9.2e+19, "conduction_bottom_at": "zone-boundary point k = (0.5, 0, 0)", "distance_to_the_next_conduction_band_eV": 0.0, "hole_mass_mₑ": 6.6, "hole_masses_by_direction_mₑ": {"along b": 3.5, "at 4° from the normal to the ab plane": 7.3, "at 4° from a": 30}, "hole_density_of_states_mass_mₑ": 7.2, "effective_density_of_valence_states_at_300_K_per_cm3": 4.8e+20, "valence_top_at": "near k = (0.24, 0, −0.13)", "distance_to_the_next_valence_band_eV": 0.0}, "ground_state": {"method": "r²SCAN+rVV10", "program": "dft", "energy_above_hull_meV_per_atom": 147, "magnetic_order": "none"}, "notes_on_the_results": {"notes": ["The remaining notes are on the crystal's structure and ground state.", "Its volume ends 6% smaller than in the measured structure from which it began. The calculation leaves out thermal and zero-point expansion."], "on_the_method": {"known_error": "We have no test on crystals of molecules or on bands as narrow as its holes', whose masses depend strongly on the functional, and whose real carriers often hop as small polarons."}}, "run_times": {"this_property": ["r²SCAN+rVV10 single point with band energies, 7 runs (80 atoms, 18 k-points): from 8 s (bands at 1 k-point) to 68 s (bands at 320 k-points) on 16 vCPUs (AMD EPYC), summing to 4.3 min.", "BoltzTraP2, band interpolation and Boltzmann transport (80 atoms, 8 bands, 495 irreducible k-points): 11 s on 4 vCPUs (AMD EPYC).", "Together these used 70 vCPU-minutes."]}}